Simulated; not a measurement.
{"formula": "ThS2", "space_group": "Fm-3m", "property": "relaxed structure and formation energy", "method": {"name": "r²SCAN", "program": "our DFT code", "known_error": "On compounds other than oxides and halides in our tests, it missed measured formation enthalpies by 0.06 eV per atom and volumes by 1.6% on average. Its competing phases and elements may have used any of our builds. Put on one zero, their energies agreed within 0.13 meV per atom in nine of ten, but about one magnetic run in fifty ended in another state."}, "notes": ["A learned potential took the relaxation's first steps, and DFT finished it. No distortion of lower symmetry was looked for, except any that an order of spins or orbitals brings, so the crystal may be unstable against one.", "The values with spin–orbit coupling rest on a further run, with no atom moved. All the others leave it out. In our tests on ThN and ThTe, the coupling raised the formation energy by 0.01 eV per atom in our DFT code, but by 0.06 and 0.03 in VASP.", "The hull is built from a list of measured and predicted phases of these elements, in the same method. Most of those were relaxed by a learned potential and then loosely by DFT, which in a few left the potential's cell as it was.", "In our tests the cohesive energies of Th to Cm missed by up to 1 eV per atom.", "The formation energy is relative to fcc Th and orthorhombic S₈.", "Thorium has no stable isotope, so this crystal is radioactive.", "The gap in r²SCAN is typically 20 to 30% too narrow, by our tests."], "values": {"formation_energy_eV_per_atom": -2.315, "energy_above_hull_meV_per_atom": 0, "cohesive_energy_eV_per_atom": 6.26, "band_gap_eV": 2.93, "gap_is_direct": false, "least_direct_gap_eV": 3.01, "density_g_per_cm3": 6.6, "volume_Å3_per_atom": 24.84, "magnetic_order": "none", "formation_energy_with_spin_orbit_eV_per_atom": -2.309, "band_gap_with_spin_orbit_eV": 2.94, "least_direct_gap_with_spin_orbit_eV": 3.0, "dimensions_of_bonding": 3, "is_polar": false, "nearest_neighbours_Å": {"Th–S": 2.89}, "neighbours": {"Th": "8 S at 2.89 Å [ThS₈ cube]", "S": "4 Th at 2.89 Å"}, "lowest_mixture_of_other_formulas": [{"formula": "Th7S12", "space_group": "P-6", "share_of_atoms": 0.576, "formation_energy_eV_per_atom": -2.288, "structure_is_from": "the Materials Project"}, {"formula": "Th2S5", "space_group": "Pbcn", "share_of_atoms": 0.424, "formation_energy_eV_per_atom": -2.005, "structure_is_from": "the Materials Project"}], "energy_above_that_mixture_meV_per_atom": -147}, "measured": ["Measured on ThS2 (Pnma): cohesive energy 6.15 eV per atom (heats of formation).", "Measured on ThS2 (Pnma): density 7.36 g/cm³ (given as specific gravity).", "Measured on ThS2 (Pnma): density 7.36 g/cm³ (theoretical density).", "Measured on ThS2 (Pnma): density 7.3 g/cm³ (pycnometry).", "Measured on ThS2 (Pnma): formation enthalpy -626.3 kJ/mol (298 K).", "Measured on ThS2 (Pnma): formation enthalpy -149.3 kcal/mol (298 K, emf).", "Measured on ThS2 (Pnma): volume 22.25 Å³/atom (diffraction)."], "structure": {"cell": {"a": 6.68}, "sites": [["Th", "4a", 0, 0, 0], ["S", "8c", 0.25, 0.25, 0.25]], "relaxed_in": "r²SCAN", "before_relaxation": {"source": "a calculated one from the Alexandria database", "space_group": "Fm-3m", "cell": {"a": 6.676}, "sites": [["Th", "4a", 0, 0, 0], ["S", "8c", 0.25, 0.25, 0.25]]}}, "notes_on_the_results": {"notes": ["Through its 8 S, Th shares edges with 12 Th.", "Another structure of this formula, a measured one (COD 7222862) in space group Pnma, lies 13 meV per atom above the crystal.", "The relaxed crystal is itself among the listed phases, one from Alexandria.", "No moments survive from a start with parallel spins.", "The band gap is indirect, from a point near k = (0.44, 0.44, 0) to X. The least direct gap lies at X. Here k is in the reciprocal axes of the conventional cell."]}, "run_times": {"relaxation_and_ground_state": ["The learned potential PET-MAD, first guess at the structure, which DFT may not use (3 atoms): 9 s on 4 vCPUs (AMD EPYC).", "Our DFT code, r²SCAN single point, 3 runs (3 atoms): from 4 s (8×8×8 k-mesh) to 5 s (5×5×5 k-mesh, spin-polarised) on 4 vCPUs (Intel Xeon), summing to 13 s.", "Our DFT code, r²SCAN relaxation (3 atoms, 5×5×5 k-mesh, 4 steps): 5 s on 4 vCPUs (Intel Xeon).", "Our DFT code, r²SCAN single point with band energies, 3 runs (3 atoms, 5×5×5 k-mesh): from 4 s (bands at 48 k-points) to 7 s (bands at 42 k-points) on 4 vCPUs (Intel Xeon), summing to 15 s.", "Our DFT code, r²SCAN+SOC single point with band energies (3 atoms, 5×5×5 k-mesh, bands at 8 k-points): 4 s on 4 vCPUs (Intel Xeon).", "Together these used 3.1 vCPU-minutes."]}}